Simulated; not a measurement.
{"formula": "CsVOBr4", "space_group": "C2", "property": "relaxed structure and formation energy", "method": {"name": "r²SCAN+rVV10", "program": "dft"}, "notes": ["The hull is built from a list of measured and predicted phases of these elements, in the same method. Most of those were relaxed by a learned potential and then loosely by DFT, which in a few left the potential's cell as it was.", "In our tests the cohesive energies of 22 transition metals missed by 0.4 eV per atom on average, and a compound carries its elements' errors in proportion.", "A label such as Br1 counts that element's sites, in the structure's order.", "The formation energy is relative to bcc Cs, bcc V, O₂ molecules and solid Br₂.", "Our list of phases has no other structure of this formula, so none was compared."], "caution": "Some of these results are doubtful; see the notes after them.", "values": {"formation_energy_eV_per_atom": -1.535, "energy_above_hull_meV_per_atom": 30, "cohesive_energy_eV_per_atom": 3.6, "band_gap_eV": 0.92, "gap_is_direct": true, "least_direct_gap_eV": 0.92, "density_g_per_cm3": 4.12, "volume_Å3_per_atom": 29.92, "magnetic_order": "none", "dimensions_of_bonding": 3, "is_polar": true, "nearest_neighbours_Å": {"V–O": 1.56, "V–Br": 2.41, "Cs–Br": 3.62}, "neighbours": {"Cs": "10 Br at 3.62 to 3.81 Å and 2 O at 3.70 Å [CsBr₁₀O₂ cuboctahedron]", "V": "1 O at 1.56 Å and 4 Br (2 at 2.41 and 2 at 2.46 Å) [VOBr₄ square pyramid]", "O": "1 V at 1.56 Å and 2 Cs at 3.70 Å", "Br1": "1 V at 2.41 Å and 2 Cs at 3.62 and 3.68 Å", "Br2": "1 V at 2.46 Å and 3 Cs (1 at 3.68, 1 at 3.69 and 1 at 3.81 Å)"}, "lowest_mixture_of_other_formulas": [{"formula": "Cs2VBr6", "space_group": "Fm-3m", "share_of_atoms": 0.45, "formation_energy_eV_per_atom": -1.528, "structure_is_by_analogy": true}, {"formula": "CsBr4", "space_group": "P2_1/c", "share_of_atoms": 0.214, "formation_energy_eV_per_atom": -0.894, "structure_is_by_analogy": true}, {"formula": "VOBr2", "space_group": "Imm2", "share_of_atoms": 0.2, "formation_energy_eV_per_atom": -1.644, "structure_is_by_analogy": true}, {"formula": "V6O13", "space_group": "C2/m", "share_of_atoms": 0.136, "formation_energy_eV_per_atom": -2.628, "structure_is_from": "the Materials Project"}], "energy_above_that_mixture_meV_per_atom": 30}, "structure": {"cell": {"a": 11.735, "b": 5.158, "c": 7.332, "beta": 109.31}, "sites": [["Cs", "2a", 0, 0, 0], ["V", "2b", 0, 0.3979, 0.5], ["O", "2b", 0, 0.0946, 0.5], ["Br", "4c", 0.1477, 0.5077, 0.3502], ["Br", "4c", 0.1558, 0.5015, 0.8102]], "relaxed_in": "r²SCAN+rVV10", "before_relaxation": {"source": "a calculated one from the Open Quantum Materials Database", "space_group": "C2", "cell": {"a": 13.194, "b": 4.844, "c": 7.889, "beta": 110.72}, "sites": [["Cs", "2a", 0, 0, 0], ["V", "2b", 0, 0.3925, 0.5], ["O", "2b", 0, 0.061, 0.5], ["Br", "4c", 0.1342, 0.505, 0.3646], ["Br", "4c", 0.1416, 0.4998, 0.7957]]}}, "notes_on_the_results": {"notes": ["DFT reaches this structure both by itself and after a learned potential has taken the relaxation's first steps. No distortion of lower symmetry was looked for, except any that an order of spins or orbitals brings, so the crystal may be unstable against one.", "No lower state came from starting with parallel spins.", "The band gap is direct, at a point near k = (0.75, 0, 0). The conduction bands are as low at Γ, to within 0.01 eV. Here k is in the reciprocal axes of the conventional cell.", "At its size, the gap in r²SCAN+rVV10 is typically 20 to 40% too narrow, by our tests, and can be under half the real one."], "on_the_method": {"known_error": "On compounds with a large volume per atom in our tests, it missed measured formation enthalpies by 0.06 eV per atom and volumes by 1.7% on average. Its competing phases and elements may have used any of our builds. Put on one zero, their energies agreed within 0.13 meV per atom in nine of ten, but about one magnetic run in fifty ended in another state."}}, "run_times": {"relaxation_and_ground_state": ["The learned potential PET-OMat, first guess at the structure, which DFT may not use (7 atoms): 10 s on 4 vCPUs (AMD EPYC).", "r²SCAN+rVV10 single point, 7 runs (7 atoms): from 6 s (60 k-points, light settings) to 35 s (240 k-points) on 4 vCPUs, summing to 2.1 min.", "r²SCAN+rVV10 relaxation, 2 runs (7 atoms, 100 k-points): 8 s (2 steps) and 17 s (8 steps) on 16 vCPUs (Intel Xeon).", "r²SCAN+rVV10 relaxation, 2 runs (7 atoms): 8 s (48 k-points, 2 steps) and 31 s (30 k-points, 9 steps) on 4 vCPUs (Intel Xeon).", "r²SCAN+rVV10 single point with band energies (7 atoms, 120 k-points, bands at 165 k-points): 16 s on 16 vCPUs (Intel Xeon).", "r²SCAN+rVV10 single point with band energies (7 atoms, 120 k-points, bands at 39 k-points): 31 s on 4 vCPUs (Intel Xeon).", "Together these used 25 vCPU-minutes."]}}